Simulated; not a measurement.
{"formula": "BaGaF5", "space_group": "C2/c", "property": "band gap", "method": {"name": "HSE06, without phonons or spin–orbit coupling, but for the values that name the coupling", "program": "dft"}, "notes": ["Coordinates of k are in the reciprocal axes of the conventional cell."], "caution": "The crystal's structure or ground state is in some doubt; see the notes after the results.", "structure": {"cell": {"a": 9.382, "b": 6.707, "c": 8.035, "beta": 114}, "sites": [["Ba", "4e", 0, 0.4619, 0.25], ["Ga", "4a", 0, 0, 0], ["F", "4e", 0, 0.0459, 0.25], ["F", "8f", 0.0644, 0.2678, 0.0043], ["F", "8f", 0.2019, 0.087, 0.605]], "relaxed_in": "r²SCAN", "starting_structure": "a calculated one from the Alexandria database"}, "values": {"band_gap_eV": 8.24, "gap_type": "indirect, but nearly direct", "valence_top_at": "zone-boundary point k = (1, 0, 0)", "conduction_bottom_at": "Γ", "least_direct_gap_eV": 8.27, "least_direct_gap_at": "Γ", "band_gap_with_spin_orbit_eV": 8.24}, "ground_state": {"method": "r²SCAN", "program": "dft", "energy_above_hull_meV_per_atom": 82, "band_gap_eV": 6.8, "magnetic_order": "none"}, "notes_on_the_results": {"notes": ["Spin–orbit coupling doesn't change the gap in r²SCAN on this structure, and so is taken not to change HSE06's.", "The remaining notes are on the crystal's structure and ground state.", "Started from a learned potential's guess instead, DFT relaxes the crystal into another form, with space group C2/c and 14.34 Å³ per atom, which is 4 meV per atom lower.", "The crystal lies 82 meV per atom above another structure of this formula, a measured one (COD 1529817) in space group P2_12_12_1."], "on_the_method": {"known_error": "In our tests on 19 halides to which it gave over 6 eV, HSE06 was 2 eV narrower than the measured gap on average."}}, "run_times": {"this_property": ["HSE06 single point with band energies (14 atoms, 30 k-points, bands at 4 k-points): 13 s on 16 vCPUs (AMD EPYC).", "r²SCAN+SOC single point with band energies (14 atoms, 48 k-points, with a search for the band edges over many further k-points): 11 s on 16 vCPUs (AMD EPYC).", "Together these used 6.4 vCPU-minutes.", "Of these, the runs added for a study of the band edges with spin–orbit coupling (methods run: r²SCAN+SOC) used 2.9 vCPU-minutes.", "A calculation may also rest on runs that weren't added for it."]}}